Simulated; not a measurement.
{"fragment": "CH3CH2CH2CH2", "formula": "C4H9", "face": "RuAl(100)", "about": "Part of a network of reactions for the thermal atomic layer deposition of RuAl on itself. The slab was cut from the crystal at rev-vdW-DF2's lattice (a = 2.993 Å), and is 8.8 Å thick, with its lowest 57% of atoms held and Al outermost. In rev-vdW-DF2 it had the lowest surface energy of 8 endings of 5 low-index faces that aren't polar, each in its smallest cell, at chemical potentials midway between those of the film's equilibria with its two neighbouring solids. In rev-vdW-DF2's tests of this slab with Cl, CO and an adatom, a finer k-mesh than the energies' moved an energy of adsorption by up to 0.02 eV (0.9%), a wider cell (where the site was the same) by 0.02 eV (0.9%), and more held layers by 0.02 eV (1.2%), where the percentages are of those energies' mean size.", "method": "Plane-wave PAW DFT. rev-vdW-DF2 made the structures and vibrations, from starts that learned potentials proposed, and r²SCAN+rVV10, optB88-vdW and RPBE are single points on those structures. optB88-vdW is close kin to rev-vdW-DF2, so their agreement shows little, and RPBE has no dispersion, so it binds large fragments too weakly. A star marks what is adsorbed. Each fragment is alone in its cell on a clean face, where a film that grows is crowded and rough. Energies are electronic, with no zero-point energy unless they say so. The slab is Al48Ru36, with its lowest 48 atoms held, in a cell of 1.07 nm² by 27.5 Å, with a dipole correction. Its k-mesh is 2×2 shifted for structures and 3×3 for energies, which are extrapolated from a Gaussian smearing of 0.2 eV. Each energy had a search for lower electronic states. rev-vdW-DF2's also tested for a magnet, and the other methods have spin only where it found one. Free molecules and solids were relaxed in rev-vdW-DF2 too, in cells and meshes of their own, and each method has one cutoff for them and the slab. Atoms count as bonded within 1.22 times the sum of their covalent radii plus 0.1 Å, and hollows of different stacking aren't told apart. Wavenumbers are with the slab held still, so by the reduced mass the stretch of a bond to one of its atoms is too low, by up to about half where that atom is much the lighter.", "search": "The learned potential PET-MAD relaxed 112 starts, which were made by docking it at random sites. It then tried 64 changes to the lowest. Another learned potential relaxed 144 more starts. DFT relaxed 5 of the proposed structures.", "known_errors": ["Against 9 binding energies of H, O and small molecules on Ru, Rh and Ir, derived from measurements, the mean absolute error was 0.33 eV (29% of the mean size) in rev-vdW-DF2, 0.49 (43%) in r²SCAN+rVV10, 0.33 (29%) in optB88-vdW and 0.29 (25%) in RPBE. In rev-vdW-DF2, all of them were too strong. RPBE's error is mostly that of NH₃ and two alkanes, which it binds too weakly or not at all. In rev-vdW-DF2, 7 differences between them of over 0.2 eV (0.61 on average) were 25% off, and 100% had the right sign. So rev-vdW-DF2 missed our pass mark (0.2 eV and 25%, with differences under 50% off and 85% right in sign). Trends between faces are barely tested. No measured case had a halogen, a precursor or a large ligand, or was on Mo or a compound.", "A random 75 early fragments were searched again, about three times as hard and from another seed. In rev-vdW-DF2 that found a state over 0.1 eV lower (3% of a mean formation energy) in 6 of them, by at most 0.8 eV. The larger ones among them had had about 50 to 65 starts on PET-MAD, where later ones have 112."], "first_starts_that_became_something_else_on_PET-MAD": {"CH3CH2CHCH2* + H*": 1}, "formation_energy_eV": {"reaction": "4 CH4(g) → CH3CH2CH2CH2* + 3.5 H2(g)", "rev-vdW-DF2": 1.87, "r²SCAN+rVV10": 2.26, "optB88-vdW": 1.76, "RPBE": 2.95, "range": "1.19 eV, 54% of their mean size (0.50 eV without RPBE)", "signs": "agree"}, "in_rev-vdW-DF2": {"bonded": "C to 1 Al", "bonds_to_the_slab_Å": {"C1–Al(s)": [2.03]}, "own_bonds_Å": {"C1–C4": 1.53, "C4–C7": 1.53, "C7–C10": 1.52}, "bader_charge_e": -0.83, "bader_charges_e": {"C1": -0.62, "C4": 0.05, "C7": 0.06, "C10": 0.03}, "work_function_eV": {"clean": 3.36, "with_it": 3.5}, "largest_move_of_a_slab_atom_Å": 0.31, "poses_and_their_eV_above_it_on_the_structures_mesh": [["C to 1 Al", 0.0], ["C to 1 Al", 0.03]], "structure_Å": "C1 0.00 0.00 2.34; H2 -0.25 -0.99 2.76; H3 -0.87 0.65 2.56; C4 1.25 0.55 3.04; H5 1.69 1.38 2.44; H6 1.01 1.00 4.02; C7 2.33 -0.51 3.25; H8 1.97 -1.26 3.98; H9 2.47 -1.08 2.30; C10 3.68 0.06 3.69; H11 4.43 -0.73 3.84; H12 4.07 0.76 2.93; H13 3.58 0.62 4.63; Al(s) 0.07 -0.11 0.31"}, "run_times": ["a search for a fragment's poses with the learned potential PET-MAD (97 atoms): 551 s on 16 vCPUs (AMD EPYC).", "relaxations with a learned potential, and not DFT (97 atoms): 23 s on one shared H100.", "rev-vdW-DF2 relaxation of a slab, 6 runs (84 to 97 atoms): 28 to 298 s each on 16 vCPUs (AMD EPYC).", "rev-vdW-DF2 single point on a slab, with a search for lower electronic states, 3 runs (84 to 97 atoms): 16 to 248 s each on 16 vCPUs (AMD EPYC).", "r²SCAN+rVV10 single point on a slab, with a search for lower electronic states, 2 runs (84 to 97 atoms): 105 to 230 s each on 16 vCPUs (AMD EPYC).", "optB88-vdW single point on a slab, with a search for lower electronic states, 2 runs (84 to 97 atoms): 30 to 57 s each on 16 vCPUs (AMD EPYC).", "RPBE single point on a slab, with a search for lower electronic states, 2 runs (84 to 97 atoms): 25 to 56 s each on 16 vCPUs (AMD EPYC).", "rev-vdW-DF2 force constants of an adsorbate by finite differences in the DFT code, 3 runs (97 atoms): 485 to 541 s each on 16 vCPUs (AMD EPYC)."]}